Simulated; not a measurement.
{"series": "Core levels after adsorption of EtI on hydroxylated amorphous oxides", "what_changes": "the oxide", "about": "These values are gathered from the members' own records, and the series may have further members that aren't given here. A pair of members is compared in the methods that have both. The methods disagree on it if two put it in opposite orders, each by more than any stated margin, and it's otherwise too close to tell if one is within that margin. Signs are counted likewise. A percentage is null where the mean size is within the margin. Agreement between methods doesn't show that they're right.", "quantities": [{"quantity": "I 3d5/2 binding energy from the clean face's vacuum level, in eV", "methods_and_checks": ["Plane-wave PAW DFT in VASP 6.6.1, as the difference of total energies with and without a core hole, corrected on a surface for the hole's periodic images. Each functional takes the same structure, which r²SCAN+rVV10 in our DFT code relaxed, mostly from a learned potential's proposal. Each element's binding energies are tied to one measured line, so the functionals' agreement on their size shows little, and it's their changes between members that test them. The runs have a frozen core, and on our test molecules r²SCAN's 2p shifts of Al, Si, P and S were on average 6 to 7% larger than all-electron PySCF's, by up to 0.6 eV, and some metals' were off by as large a share or more. A small shift whose initial- and final-state parts nearly cancel can be off by a larger one. A member with unlike atoms of an element gives the sort that its note names. Unless the quantity names an element, that atom can be of another element from one member to the next, as the one that binds comes first. Outside metals each face has its own zero, its vacuum level, so a change of binding energy between faces includes that of their potentials, and spectra wouldn't show it as it stands. Members can differ in their site and coverage, and their own records have the known errors."], "members": [{"member": "amorphous SiO₂ with 4.1 OH per nm²", "note": "3d5/2 of I in EtI (which has no bond to the surface), bonded to C; its sort is unchecked against measurements", "r²SCAN": 626.13, "HSE06": 626.14, "PBEsol": 626.15}, {"member": "amorphous HfO₂ with 6.7 OH per nm²", "note": "3d5/2 of I in EtI, bonded to C, and to Hf of the surface; its sort is unchecked against measurements", "r²SCAN": 625.38, "HSE06": 625.41, "PBEsol": 625.35}], "agreement": {"margin": 0.1, "all methods": {"on_each_member's_sign": {"agree": 2, "disagree": 0}, "on_each_pair's_order": {"agree": 1, "disagree": 0}}, "HSE06 against r²SCAN": {"on_each_member's_sign": {"agree": 2, "disagree": 0}, "on_each_pair's_order": {"agree": 1, "disagree": 0}, "mean_difference": 0.02, "mean_absolute_difference_as_percent_of_the_mean_size": 0.0, "mean_absolute_difference_in_changes_between_members_as_percent_of_their_mean_size": 2.7}, "PBEsol against r²SCAN": {"on_each_member's_sign": {"agree": 2, "disagree": 0}, "on_each_pair's_order": {"agree": 1, "disagree": 0}, "mean_difference": -0.005, "mean_absolute_difference_as_percent_of_the_mean_size": 0.0, "mean_absolute_difference_in_changes_between_members_as_percent_of_their_mean_size": 6.7}}}, {"quantity": "shift from free EtI's I bonded to C, in eV", "methods_and_checks": ["Plane-wave PAW DFT in VASP 6.6.1, as the difference of total energies with and without a core hole, corrected on a surface for the hole's periodic images. Each functional takes the same structure, which r²SCAN+rVV10 in our DFT code relaxed, mostly from a learned potential's proposal. Each element's binding energies are tied to one measured line, so the functionals' agreement on their size shows little, and it's their changes between members that test them. The runs have a frozen core, and on our test molecules r²SCAN's 2p shifts of Al, Si, P and S were on average 6 to 7% larger than all-electron PySCF's, by up to 0.6 eV, and some metals' were off by as large a share or more. A small shift whose initial- and final-state parts nearly cancel can be off by a larger one. A member with unlike atoms of an element gives the sort that its note names. Unless the quantity names an element, that atom can be of another element from one member to the next, as the one that binds comes first. Outside metals each face has its own zero, its vacuum level, so a change of binding energy between faces includes that of their potentials, and spectra wouldn't show it as it stands. Members can differ in their site and coverage, and their own records have the known errors."], "members": [{"member": "amorphous SiO₂ with 4.1 OH per nm²", "note": "3d5/2 of I in EtI (which has no bond to the surface), bonded to C; counted from free EtI's I bonded to C; its sort is unchecked against measurements", "r²SCAN": -0.2, "HSE06": -0.22, "PBEsol": -0.24}, {"member": "amorphous HfO₂ with 6.7 OH per nm²", "note": "3d5/2 of I in EtI, bonded to C, and to Hf of the surface; counted from free EtI's I bonded to C; its sort is unchecked against measurements", "r²SCAN": -0.95, "HSE06": -0.95, "PBEsol": -1.05}], "agreement": {"margin": 0.1, "all methods": {"on_each_member's_sign": {"agree": 2, "disagree": 0}, "on_each_pair's_order": {"agree": 1, "disagree": 0}}, "HSE06 against r²SCAN": {"on_each_member's_sign": {"agree": 2, "disagree": 0}, "on_each_pair's_order": {"agree": 1, "disagree": 0}, "mean_difference": -0.01, "mean_absolute_difference_as_percent_of_the_mean_size": 1.7, "mean_absolute_difference_in_changes_between_members_as_percent_of_their_mean_size": 2.7}, "PBEsol against r²SCAN": {"on_each_member's_sign": {"agree": 2, "disagree": 0}, "on_each_pair's_order": {"agree": 1, "disagree": 0}, "mean_difference": -0.07, "mean_absolute_difference_as_percent_of_the_mean_size": 12.2, "mean_absolute_difference_in_changes_between_members_as_percent_of_their_mean_size": 8.0}}}, {"quantity": "C 1s binding energy from the clean face's vacuum level, in eV", "methods_and_checks": ["Plane-wave PAW DFT in VASP 6.6.1, as the difference of total energies with and without a core hole, corrected on a surface for the hole's periodic images. Each functional takes the same structure, which r²SCAN+rVV10 in our DFT code relaxed, mostly from a learned potential's proposal. Each element's binding energies are tied to one measured line, so the functionals' agreement on their size shows little, and it's their changes between members that test them. The runs have a frozen core, and on our test molecules r²SCAN's 2p shifts of Al, Si, P and S were on average 6 to 7% larger than all-electron PySCF's, by up to 0.6 eV, and some metals' were off by as large a share or more. A small shift whose initial- and final-state parts nearly cancel can be off by a larger one. A member with unlike atoms of an element gives the sort that its note names. Unless the quantity names an element, that atom can be of another element from one member to the next, as the one that binds comes first. Outside metals each face has its own zero, its vacuum level, so a change of binding energy between faces includes that of their potentials, and spectra wouldn't show it as it stands. Members can differ in their site and coverage, and their own records have the known errors."], "members": [{"member": "amorphous SiO₂ with 4.1 OH per nm²", "note": "1s of C in EtI (which has no bond to the surface), bonded to 2 H, C and I; its sort is unchecked against measurements", "r²SCAN": 291.03, "HSE06": 291.07, "PBEsol": 291.0}, {"member": "amorphous HfO₂ with 6.7 OH per nm²", "note": "1s of C in EtI, bonded to 2 H, C and I; its sort is unchecked against measurements", "r²SCAN": 290.31, "HSE06": 290.38, "PBEsol": 290.24}], "agreement": {"margin": 0.1, "all methods": {"on_each_member's_sign": {"agree": 2, "disagree": 0}, "on_each_pair's_order": {"agree": 1, "disagree": 0}}, "HSE06 against r²SCAN": {"on_each_member's_sign": {"agree": 2, "disagree": 0}, "on_each_pair's_order": {"agree": 1, "disagree": 0}, "mean_difference": 0.055, "mean_absolute_difference_as_percent_of_the_mean_size": 0.0, "mean_absolute_difference_in_changes_between_members_as_percent_of_their_mean_size": 4.2}, "PBEsol against r²SCAN": {"on_each_member's_sign": {"agree": 2, "disagree": 0}, "on_each_pair's_order": {"agree": 1, "disagree": 0}, "mean_difference": -0.05, "mean_absolute_difference_as_percent_of_the_mean_size": 0.0, "mean_absolute_difference_in_changes_between_members_as_percent_of_their_mean_size": 5.6}}}, {"quantity": "shift from free EtI's C bonded to 2 H, C and I, in eV", "methods_and_checks": ["Plane-wave PAW DFT in VASP 6.6.1, as the difference of total energies with and without a core hole, corrected on a surface for the hole's periodic images. Each functional takes the same structure, which r²SCAN+rVV10 in our DFT code relaxed, mostly from a learned potential's proposal. Each element's binding energies are tied to one measured line, so the functionals' agreement on their size shows little, and it's their changes between members that test them. The runs have a frozen core, and on our test molecules r²SCAN's 2p shifts of Al, Si, P and S were on average 6 to 7% larger than all-electron PySCF's, by up to 0.6 eV, and some metals' were off by as large a share or more. A small shift whose initial- and final-state parts nearly cancel can be off by a larger one. A member with unlike atoms of an element gives the sort that its note names. Unless the quantity names an element, that atom can be of another element from one member to the next, as the one that binds comes first. Outside metals each face has its own zero, its vacuum level, so a change of binding energy between faces includes that of their potentials, and spectra wouldn't show it as it stands. Members can differ in their site and coverage, and their own records have the known errors."], "members": [{"member": "amorphous SiO₂ with 4.1 OH per nm²", "note": "1s of C in EtI (which has no bond to the surface), bonded to 2 H, C and I; counted from free EtI's C bonded to 2 H, C and I; its sort is unchecked against measurements", "r²SCAN": -0.6, "HSE06": -0.59, "PBEsol": -0.66}, {"member": "amorphous HfO₂ with 6.7 OH per nm²", "note": "1s of C in EtI, bonded to 2 H, C and I; counted from free EtI's C bonded to 2 H, C and I; its sort is unchecked against measurements", "r²SCAN": -1.33, "HSE06": -1.27, "PBEsol": -1.42}], "agreement": {"margin": 0.1, "all methods": {"on_each_member's_sign": {"agree": 2, "disagree": 0}, "on_each_pair's_order": {"agree": 1, "disagree": 0}}, "HSE06 against r²SCAN": {"on_each_member's_sign": {"agree": 2, "disagree": 0}, "on_each_pair's_order": {"agree": 1, "disagree": 0}, "mean_difference": 0.035, "mean_absolute_difference_as_percent_of_the_mean_size": 3.6, "mean_absolute_difference_in_changes_between_members_as_percent_of_their_mean_size": 6.8}, "PBEsol against r²SCAN": {"on_each_member's_sign": {"agree": 2, "disagree": 0}, "on_each_pair's_order": {"agree": 1, "disagree": 0}, "mean_difference": -0.075, "mean_absolute_difference_as_percent_of_the_mean_size": 7.8, "mean_absolute_difference_in_changes_between_members_as_percent_of_their_mean_size": 4.1}}}, {"quantity": "shift from free EtI's C bonded to 3 H and C, in eV", "methods_and_checks": ["Plane-wave PAW DFT in VASP 6.6.1, as the difference of total energies with and without a core hole, corrected on a surface for the hole's periodic images. Each functional takes the same structure, which r²SCAN+rVV10 in our DFT code relaxed, mostly from a learned potential's proposal. Each element's binding energies are tied to one measured line, so the functionals' agreement on their size shows little, and it's their changes between members that test them. The runs have a frozen core, and on our test molecules r²SCAN's 2p shifts of Al, Si, P and S were on average 6 to 7% larger than all-electron PySCF's, by up to 0.6 eV, and some metals' were off by as large a share or more. A small shift whose initial- and final-state parts nearly cancel can be off by a larger one. A member with unlike atoms of an element gives the sort that its note names. Unless the quantity names an element, that atom can be of another element from one member to the next, as the one that binds comes first. Outside metals each face has its own zero, its vacuum level, so a change of binding energy between faces includes that of their potentials, and spectra wouldn't show it as it stands. Members can differ in their site and coverage, and their own records have the known errors."], "members": [{"member": "amorphous SiO₂ with 4.1 OH per nm²", "note": "1s of C in EtI (which has no bond to the surface), bonded to 3 H and C; counted from free EtI's C bonded to 3 H and C; its sort is unchecked against measurements", "r²SCAN": -0.88, "HSE06": -0.88, "PBEsol": -0.93}, {"member": "amorphous HfO₂ with 6.7 OH per nm²", "note": "1s of C in EtI, bonded to 3 H and C; counted from free EtI's C bonded to 3 H and C; its sort is unchecked against measurements", "r²SCAN": -1.2, "HSE06": -1.18, "PBEsol": -1.29}], "agreement": {"margin": 0.1, "all methods": {"on_each_member's_sign": {"agree": 2, "disagree": 0}, "on_each_pair's_order": {"agree": 1, "disagree": 0}}, "HSE06 against r²SCAN": {"on_each_member's_sign": {"agree": 2, "disagree": 0}, "on_each_pair's_order": {"agree": 1, "disagree": 0}, "mean_difference": 0.01, "mean_absolute_difference_as_percent_of_the_mean_size": 1.0, "mean_absolute_difference_in_changes_between_members_as_percent_of_their_mean_size": 6.3}, "PBEsol against r²SCAN": {"on_each_member's_sign": {"agree": 2, "disagree": 0}, "on_each_pair's_order": {"agree": 1, "disagree": 0}, "mean_difference": -0.07, "mean_absolute_difference_as_percent_of_the_mean_size": 6.7, "mean_absolute_difference_in_changes_between_members_as_percent_of_their_mean_size": 12.5}}}]}